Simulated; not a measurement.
{"formula": "Ta2Nb5Al", "space_group": "I4/mmm", "property": "Bader charges", "method": {"name": "r²SCAN, with Bader's analysis of the density", "program": "our DFT code", "known_error": "In our tests on over 100 crystals, our DFT code's and VASP's mean charges of an element differed by 0.01 e in the median, and by about 0.3 e at most, in perchlorates, where our DFT code's match a calculation with all the electrons."}, "notes": ["Sites are numbered by element in the order of the structure's list, and are given only where an element's atoms differ by 0.05 e or more.", "A Bader charge is not an oxidation state: in a salt it's usually smaller, and in an alloy it also counts how the atoms share the space.", "Our own script averages the atoms' charges, and gives any maximum of the density on a bond between two like atoms of a non-metal or metalloid to those atoms.", "Electrons between the atoms, as in an electride, count as an atom's unless the density has a maximum there.", "The values leave out spin–orbit coupling."], "values": {"mean_charges_e": {"Ta": -0.11, "Nb": 0.09, "Al": -0.21}, "charges_of_unlike_sites_e": {"Nb1": -0.03, "Nb2": 0.12}, "mean_basin_volumes_Å3": {"Ta": 18.7, "Nb": 17.9, "Al": 16.1}}, "structure": {"cell": {"a": 4.662, "c": 13.136}, "sites": [["Ta", "4e", 0, 0, 0.2502], ["Nb", "2a", 0, 0, 0], ["Nb", "8g", 0, 0.5, 0.126], ["Al", "2b", 0, 0, 0.5]], "relaxed_in": "r²SCAN", "starting_structure": "a calculated one from the Alexandria database"}, "ground_state": {"method": "r²SCAN", "program": "our DFT code", "energy_above_hull_meV_per_atom": 79, "magnetic_order": "none"}, "run_times": {"this_property": ["Our DFT code, r²SCAN single point with Bader charges (8 atoms, 800 k-points): 48 s on 4 vCPUs (Intel Xeon)."]}}